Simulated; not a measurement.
{"material": "amorphous SiO₂/largely crystalline HfO₂ with an oxide layer of 75% Hg and 25% Ta", "family": "dipole layers between amorphous silica and largely crystalline hafnia", "design": {"dopant": "Hg", "codopant": "Ta", "share": 25}, "added_cations_1e14_per_cm2": {"Hg": 5.44, "Ta": 1.81}, "method": "Learned potentials made this structure. NEP89 quenched the two films, and PET-MAD relaxed them, and then, with every mass set to 25 u, melted the middle of the stack at 5000 K, held it at 3200 K for 4.5 ps, cooled it to 1400 K in 9 ps and then to 100 K, and relaxed it. r²SCAN at 500 eV (PAW, Γ point, dipole correction) then relaxed it for up to 12 steps, towards 0.12 eV/Å. Atoms tagged 0 stayed where the potentials put them, and those tagged 2 moved as one body. The undoped stacks' and crystalline oxides' values were calculated beforehand in the DFT code, with the same PAW files. A threshold shift is the vacuum step of a blank, which is the same stack with a layer of HfO₂, less this stack's.", "check_against_measurements": "This method missed its check: for six elements, differences between mean shifts were 0.32 V off, where 0.25 was allowed and predicting no change gives 0.44. That supports a large change's direction, and not its size. The other quantities are unchecked. No measured shift was compared for Hg.", "limits": "There is no silicon channel, gate metal or fixed charge, and the layer was put at the interface by hand. The potentials have no explicit long-range electrostatics. PET-MAD's energies favour large dipoles more than r²SCAN's do, so it probably exaggerates differences between layers. The slab's free faces can set its gap. The melt's height is fixed by an assumed volume for each oxide, which the added thickness mostly repeats.", "note": "This is one small glass. Its step scatters from glass to glass by 0.6 to 1.2 V, depending on the layer, so only the mean of many is a prediction. A state's shares are as the DFT code divides it among the atoms, and another division would give other shares.", "zero_of_the_shifts": "The blank only adds HfO₂ to HfO₂, which should shift nothing, yet its vacuum step lies 0.26 ± 0.05 V from that of the stack with no layer, for an unknown cause. So the zero of these shifts is unsure by about that much, and those from the blank were mostly more negative than the measured ones.", "r2SCAN": {"vacuum_step_hafnia_less_silica_eV": -0.473, "slab_gap_eV": 2.676, "highest_filled_state_shares": {"O": 0.87, "Si": 0.0, "Hf": 0.05, "Hg": 0.08, "Ta": 0.0}, "lowest_empty_state_shares": {"O": 0.5, "Si": 0.02, "Hf": 0.04, "Hg": 0.43, "Ta": 0.02}, "threshold_shift_V": -0.866, "largest_force_left_eV_per_angstrom": 0.115, "dopants": {"Hg": {"effective_coordination_number": 2.38, "oxygen_bond_angstrom": 2.039, "share_of_its_oxygens_on_Si": 0.43, "share_of_its_oxygens_on_Hf": 0.57}, "Ta": {"effective_coordination_number": 4.97, "oxygen_bond_angstrom": 1.948, "share_of_its_oxygens_on_Si": 0.3, "share_of_its_oxygens_on_Hf": 0.7}}, "Si_O_Si_bridges": 43, "oxygens_on_one_Si": 10, "O_O_bonds": 0}, "structure_from_the_learned_potentials": {"cell_angstrom": [10.5, 10.5, 30.0], "elements": "O Si O O O O Si O O O Si O O O Si O O Si O Si O Si O O O Si O Si Si O Si Si O O O O Si O O O O O Si O O O O O Si Si Si Si O O O O O O O O Si O O Si Si Si O O Si O Si O Hf O O O Hf Hf Hf O O O Hf Hf O O O Hf Hf O O Hf O O O O Hf O O Hf Hf Hf O O O O O O Hf O Hf O O O O O Hf O Hf Hf O Hf O Hf O O O O O O Hf O Hf O O O O O Hf Hf O O O O Hg O Hg O O Hg O Ta Hg O Hg O Ta O O Hg O O O", "tags": "1010111101100101101110101000101111011100001000010010101001000001011011002222222111221221121211111221122211222111212121212121212122112212121112111111111111111111111", "positions_angstrom": [[6.325, 2.491, 12.372], [9.276, 6.598, 9.124], [3.201, 8.33, 11.881], [2.996, 5.014, 5.407], [8.66, 1.668, 11.439], [0.619, 9.082, 11.423], [8.643, 2.797, 15.661], [9.283, 7.633, 12.22], [1.563, 6.036, 7.138], [8.483, 6.089, 10.449], [1.91, 9.337, 12.357], [9.256, 2.443, 7.692], [2.486, 1.594, 9.132], [9.149, 10.134, 13.004], [8.118, 1.306, 7.581], [8.777, 9.784, 10.449], [0.736, 4.081, 13.955], [5.619, 5.34, 8.678], [4.458, 1.437, 10.778], [3.206, 0.582, 10.201], [7.153, 2.678, 16.292], [3.418, 9.474, 7.661], [2.619, 2.261, 13.813], [8.483, 7.932, 8.606], [4.743, 0.727, 13.385], [4.455, 5.193, 6.11], [5.246, 6.572, 5.748], [1.819, 4.564, 6.474], [5.488, 1.172, 12.003], [4.248, 5.209, 7.768], [4.053, 1.841, 14.418], [1.229, 4.277, 10.349], [8.579, 1.97, 14.232], [1.602, 3.242, 11.539], [0.328, 7.123, 9.07], [0.933, 6.742, 17.322], [9.54, 9.157, 11.764], [0.306, 5.422, 11.141], [0.644, 3.569, 8.979], [4.739, 2.2, 7.824], [10.146, 8.079, 6.696], [4.772, 8.794, 7.085], [9.433, 6.091, 11.754], [6.522, 4.073, 8.159], [7.016, 1.912, 6.547], [3.622, 9.763, 9.264], [6.17, 6.789, 8.206], [6.529, 0.096, 11.356], [5.922, 2.996, 7.068], [5.887, 7.631, 6.833], [7.817, 0.617, 10.482], [8.675, 8.676, 7.18], [2.456, 0.193, 11.595], [8.685, 10.321, 7.229], [2.572, 5.005, 9.843], [0.257, 4.085, 6.371], [2.465, 3.141, 6.996], [9.031, 5.217, 13.028], [2.119, 8.528, 7.514], [7.323, 1.287, 8.995], [10.026, 3.853, 7.825], [3.101, 0.407, 6.928], [5.366, 3.873, 5.808], [10.004, 5.09, 14.349], [0.922, 7.451, 7.577], [9.23, 1.266, 12.941], [0.126, 6.533, 14.765], [9.201, 5.213, 8.225], [1.32, 2.831, 13.083], [5.383, 5.572, 10.251], [3.167, 1.871, 7.676], [7.318, 8.254, 6.342], [9.656, 2.376, 23.063], [8.302, 9.38, 24.524], [3.051, 5.876, 24.534], [8.301, 5.876, 24.525], [9.669, 5.875, 23.057], [7.0, 4.124, 24.163], [9.669, 9.378, 23.055], [6.712, 4.049, 19.188], [6.953, 9.366, 20.909], [4.01, 9.384, 20.869], [1.754, 7.626, 24.164], [7.006, 7.627, 24.155], [9.289, 7.553, 18.83], [8.243, 0.64, 22.573], [5.852, 2.378, 24.592], [0.244, 5.972, 19.153], [8.034, 7.626, 20.467], [2.993, 4.119, 22.582], [1.579, 2.272, 20.142], [1.747, 0.628, 24.171], [0.17, 9.124, 16.704], [1.875, 10.183, 18.996], [4.009, 7.629, 18.771], [4.25, 5.862, 20.919], [5.585, 9.455, 19.397], [0.599, 2.376, 24.593], [5.522, 4.124, 22.779], [0.166, 2.484, 18.432], [2.845, 3.992, 20.27], [4.417, 5.877, 23.061], [0.273, 4.124, 22.78], [5.861, 5.882, 24.583], [1.447, 4.198, 18.445], [9.563, 4.231, 18.919], [3.005, 7.629, 22.579], [5.521, 0.63, 22.779], [4.405, 2.378, 23.07], [1.716, 1.646, 17.3], [2.917, 0.8, 20.479], [1.752, 5.682, 20.52], [5.862, 9.375, 24.585], [4.137, 0.686, 18.81], [5.532, 7.628, 22.767], [6.851, 0.537, 19.093], [7.0, 0.629, 24.162], [9.01, 2.381, 20.886], [4.416, 9.378, 23.063], [0.022, 9.232, 18.773], [3.043, 2.379, 24.552], [2.936, 7.451, 20.452], [8.244, 4.118, 22.575], [8.196, 4.249, 20.423], [0.61, 5.88, 24.587], [5.398, 9.546, 17.263], [3.05, 9.38, 24.535], [4.029, 4.428, 18.775], [0.273, 0.631, 22.78], [2.992, 0.64, 22.584], [5.6, 5.693, 19.278], [1.142, 7.887, 19.777], [1.748, 4.124, 24.17], [8.293, 2.378, 24.542], [9.504, 5.928, 20.896], [0.284, 7.627, 22.77], [3.91, 1.075, 15.839], [8.256, 7.629, 22.57], [8.293, 0.504, 20.435], [4.575, 7.761, 16.662], [9.514, 9.358, 20.82], [0.609, 9.374, 24.586], [6.99, 5.918, 20.82], [5.598, 6.042, 17.173], [5.457, 4.431, 15.978], [2.99, 6.726, 15.681], [2.94, 6.68, 10.766], [9.753, 0.633, 18.943], [5.64, 7.836, 14.979], [2.651, 4.984, 16.894], [4.914, 3.183, 14.522], [2.953, 0.305, 17.354], [4.509, 8.095, 13.436], [9.741, 2.284, 16.693], [5.854, 4.055, 11.369], [6.507, 7.674, 19.083], [1.199, 7.843, 15.803], [9.01, 4.383, 15.406], [4.067, 2.387, 20.966], [6.43, 0.826, 16.766], [0.294, 1.606, 13.008], [1.688, 8.993, 13.914], [2.78, 9.044, 16.533]]}, "structure_after_r2SCAN": {"cell_angstrom": [10.5, 10.5, 30.0], "elements": "O Si O O O O Si O O O Si O O O Si O O Si O Si O Si O O O Si O Si Si O Si Si O O O O Si O O O O O Si O O O O O Si Si Si Si O O O O O O O O Si O O Si Si Si O O Si O Si O Hf O O O Hf Hf Hf O O O Hf Hf O O O Hf Hf O O Hf O O O O Hf O O Hf Hf Hf O O O O O O Hf O Hf O O O O O Hf O Hf Hf O Hf O Hf O O O O O O Hf O Hf O O O O O Hf Hf O O O O Hg O Hg O O Hg O Ta Hg O Hg O Ta O O Hg O O O", "tags": "1010111101100101101110101000101111011100001000010010101001000001011011002222222111221221121211111221122211222111212121212121212122112212121112111111111111111111111", "positions_angstrom": [[6.479, 2.428, 12.224], [9.276, 6.598, 9.124], [3.307, 8.358, 11.736], [2.996, 5.014, 5.407], [8.783, 1.647, 11.348], [0.713, 9.076, 11.341], [8.77, 2.757, 15.566], [9.37, 7.64, 12.155], [1.563, 6.036, 7.138], [8.504, 6.082, 10.453], [2.01, 9.323, 12.271], [9.256, 2.443, 7.692], [2.486, 1.594, 9.132], [9.229, 10.125, 12.933], [8.118, 1.306, 7.581], [8.88, 9.783, 10.373], [0.802, 4.023, 13.88], [5.619, 5.34, 8.678], [4.547, 1.419, 10.686], [3.248, 0.595, 10.181], [7.275, 2.61, 16.164], [3.418, 9.474, 7.661], [2.724, 2.245, 13.76], [8.483, 7.932, 8.606], [4.829, 0.699, 13.262], [4.455, 5.193, 6.11], [5.246, 6.572, 5.748], [1.819, 4.564, 6.474], [5.585, 1.138, 11.899], [4.248, 5.209, 7.768], [4.182, 1.823, 14.305], [1.26, 4.267, 10.336], [8.681, 2.021, 14.091], [1.68, 3.221, 11.49], [0.328, 7.123, 9.07], [1.188, 6.64, 17.159], [9.636, 9.159, 11.694], [0.343, 5.408, 11.121], [0.644, 3.569, 8.979], [4.739, 2.2, 7.824], [10.146, 8.079, 6.696], [4.772, 8.794, 7.085], [9.483, 6.086, 11.74], [6.522, 4.073, 8.159], [7.016, 1.912, 6.547], [3.622, 9.763, 9.264], [6.17, 6.789, 8.206], [6.622, 0.038, 11.302], [5.922, 2.996, 7.068], [5.887, 7.631, 6.833], [7.897, 0.598, 10.441], [8.675, 8.676, 7.18], [2.525, 0.221, 11.583], [8.685, 10.321, 7.229], [2.589, 4.998, 9.804], [0.257, 4.085, 6.371], [2.465, 3.141, 6.996], [9.077, 5.214, 13.008], [2.119, 8.528, 7.514], [7.323, 1.287, 8.995], [10.026, 3.853, 7.825], [3.101, 0.407, 6.928], [5.366, 3.873, 5.808], [10.097, 5.053, 14.293], [0.922, 7.451, 7.577], [9.343, 1.254, 12.856], [0.272, 6.482, 14.634], [9.201, 5.213, 8.225], [1.416, 2.784, 13.03], [5.377, 5.567, 10.25], [3.167, 1.871, 7.676], [7.318, 8.254, 6.342], [9.851, 2.222, 22.844], [8.496, 9.226, 24.305], [3.246, 5.722, 24.314], [8.496, 5.722, 24.306], [9.864, 5.721, 22.837], [7.194, 3.97, 23.944], [9.864, 9.223, 22.836], [6.95, 3.915, 18.945], [7.152, 9.22, 20.695], [4.22, 9.237, 20.651], [1.949, 7.472, 23.944], [7.201, 7.473, 23.936], [9.514, 7.406, 18.624], [8.438, 0.486, 22.354], [6.046, 2.224, 24.372], [0.462, 5.832, 18.962], [8.241, 7.478, 20.25], [3.188, 3.965, 22.363], [1.798, 2.144, 19.926], [1.941, 0.474, 23.952], [0.396, 9.024, 16.543], [2.087, 10.051, 18.806], [4.224, 7.518, 18.541], [4.467, 5.707, 20.684], [5.801, 9.307, 19.19], [0.794, 2.222, 24.374], [5.717, 3.97, 22.56], [0.359, 2.343, 18.255], [3.086, 3.848, 20.031], [4.612, 5.723, 22.842], [0.468, 3.97, 22.561], [6.056, 5.728, 24.364], [1.672, 4.051, 18.2], [9.796, 4.093, 18.728], [3.2, 7.474, 22.36], [5.716, 0.476, 22.56], [4.599, 2.224, 22.851], [1.873, 1.508, 17.09], [3.128, 0.666, 20.28], [1.981, 5.527, 20.287], [6.057, 9.221, 24.366], [4.342, 0.557, 18.602], [5.726, 7.474, 22.548], [7.058, 0.4, 18.882], [7.194, 0.475, 23.943], [9.222, 2.235, 20.661], [4.611, 9.224, 22.844], [0.235, 9.082, 18.618], [3.237, 2.225, 24.332], [3.166, 7.304, 20.24], [8.438, 3.963, 22.355], [8.41, 4.106, 20.209], [0.804, 5.726, 24.368], [5.64, 9.422, 17.049], [3.245, 9.225, 24.316], [4.256, 4.301, 18.523], [0.468, 0.477, 22.561], [3.186, 0.486, 22.365], [5.833, 5.549, 19.045], [1.364, 7.752, 19.62], [1.943, 3.97, 23.95], [8.488, 2.224, 24.323], [9.71, 5.785, 20.682], [0.478, 7.473, 22.551], [4.112, 1.054, 15.716], [8.451, 7.475, 22.35], [8.495, 0.366, 20.217], [4.802, 7.659, 16.454], [9.711, 9.206, 20.6], [0.804, 9.22, 24.367], [7.194, 5.774, 20.599], [5.864, 5.97, 16.953], [5.65, 4.376, 15.766], [3.206, 6.621, 15.466], [2.981, 6.673, 10.719], [9.971, 0.485, 18.753], [5.844, 7.78, 14.74], [2.842, 4.867, 16.655], [5.051, 3.164, 14.302], [3.131, 0.193, 17.179], [4.656, 8.118, 13.264], [9.881, 2.171, 16.53], [5.925, 4.041, 11.34], [6.73, 7.538, 18.858], [1.414, 7.752, 15.648], [9.132, 4.354, 15.376], [4.284, 2.239, 20.74], [6.598, 0.736, 16.582], [0.415, 1.54, 12.934], [1.81, 8.922, 13.805], [3.015, 8.94, 16.326]]}, "run_times": ["melt and quench of 2 cells with the learned potential PET-MAD, 64 runs (163 atoms): 2,090 to 4,747 s each on 4 vCPUs (AMD EPYC, Intel Xeon).", "r²SCAN relaxation, 121 runs (163 atoms): 178 to 1,068 s each on 16 vCPUs (AMD EPYC, Intel Xeon).", "HSE06 single point, 3 runs (163 atoms): 569 to 988 s each on 16 vCPUs (AMD EPYC, Intel Xeon)."]}